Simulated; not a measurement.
{"title": "Al in place of Ga, by its depth in H-covered GaP(001)-2×2", "sort": "surface segregation", "process": "epitaxy on GaP from the vapour, or its doping, pretreatment or contamination", "equation": "Al (deep) + Ga (shallow) → Al (shallow) + Ga (deep)", "surface": "H-covered GaP(001)-2×2: rows of P dimers. One atom of each dimer bears H.", "series": [{"series": "surface segregation, as the crystal changes (dopant: Al; its sublattice: cation sites; face: (001)-2×2; cover: H)", "what_changes": "the crystal", "here": "GaP"}, {"series": "surface segregation, as the dopant changes (its sublattice: cation sites; crystal: GaP; face: (001)-2×2; cover: H)", "what_changes": "the dopant", "here": "Al"}], "method": {"slab": "The slab has 15 atomic layers, and was built at the bulk's r²SCAN+rVV10 lattice constants. Its lowest two layers are held, as is the underside's ending of H on three dangling bonds in four. The top's reconstruction and cover were chosen, and weren't tested against others. The dopant was relaxed from the lattice's sites. No other form, such as an interstitial, was searched for. For this record DFT relaxed all but the 28 held atoms of the slab's 136 (AlGa₅₅P₆₄H₁₆), in a periodic cell of 10.87 by 10.87 Å at 90° (1.18 nm²) that is 32.5 Å high.", "dft": "Plane-wave PAW DFT in our DFT code, with a cutoff of 510 eV (around which the plane waves fade out), a 2×2 mesh of k-points shifted from Γ by 0.5 and 0.5 of a step, Gaussian smearing of 0.02 eV and a dipole correction. Structures were converged on r²SCAN+rVV10's own forces, to 0.03 eV/Å unless a doubt says otherwise, by our optimiser, in which a learned potential only chooses the next point. Each energy is then a single point with a search for lower electronic states, magnetic ones included. The values in HSE06-D3(BJ), rev-vdW-DF2, RPBE and ωB97M-V are such single points on r²SCAN+rVV10's structures, and not those methods' own minima or saddles. RPBE has no dispersion term, so can put a state that dispersion binds, as it does a large adsorbed molecule, far too high.", "search": "Each slab was relaxed by DFT from the built lattice, with no search for rebuilt forms, so a lower form may exist."}, "known_errors": ["This sort of step missed our check against measurements. Against 6 measured segregation enthalpies on Si(001) and Ge(001), r²SCAN+rVV10 was off by 0.29 eV on average (53% of their mean size), and too low in 4. On the same structures the error was 0.30 eV (53%) in HSE06-D3(BJ), 0.26 eV (47%) in rev-vdW-DF2, 0.28 eV (51%) in RPBE. Of 9 differences over 0.3 eV between those cases, r²SCAN+rVV10 had the right sign in 8, and was off by 0.39 eV (72%) on average. The references are all one laboratory's, from growth that may not have reached equilibrium, and no compound was checked.", "On our structures, mostly of non-metals, VASP's single points repeated 133 of r²SCAN+rVV10's barriers to 0.008 eV on average (1% of their mean size), and 159 reaction energies to 0.012 eV (1%). A finer k-mesh moved such values by under 0.01 eV on average (under 1%), and by 0.17 eV at most.", "Segregation energies can depend more on the k-mesh than that average, where the dopant gives a carrier. A dopant can also give its carrier to the surface's own states, and its energy then needn't have levelled off by the deep reference's layer.", "Energies are electronic ones, extrapolated to no smearing, with no zero-point, thermal or entropy terms and no spin–orbit coupling. They hold for this slab and coverage, and the slab's size wasn't varied for this case."], "values": [{"quantity": "segregation energy to the second atomic layer", "definition": "The neutral slab's energy with the Al atom there, less that with it in the tenth atomic layer, so it's negative where the shallower site is favoured. There is one Al atom to 118 Å² of the face, so neither state is the dilute bulk's. Where a layer has several such sites, the lowest counts.", "eV": {"r²SCAN+rVV10": 0.03, "HSE06-D3(BJ)": 0.03, "rev-vdW-DF2": 0.05, "RPBE": 0.05, "ωB97M-V": 0.03}, "agreement": "The slab's 4 methods with dispersion agree on the sign, and span 0.02 eV."}, {"quantity": "segregation energy to the fourth atomic layer", "definition": "As for the value before, at this site.", "eV": {"r²SCAN+rVV10": -0.02, "HSE06-D3(BJ)": -0.01, "rev-vdW-DF2": 0.0, "RPBE": 0.0, "ωB97M-V": -0.02}, "agreement": "The slab's 4 methods with dispersion span 0.02 eV."}, {"quantity": "segregation energy to the sixth atomic layer", "definition": "As for the value before, at this site.", "eV": {"r²SCAN+rVV10": 0.0, "HSE06-D3(BJ)": 0.0, "rev-vdW-DF2": 0.0, "RPBE": 0.0, "ωB97M-V": 0.0}, "agreement": "The slab's 4 methods with dispersion span 0.00 eV."}, {"quantity": "segregation energy to the eighth atomic layer", "definition": "As for the value before, at this site.", "eV": {"r²SCAN+rVV10": 0.0, "HSE06-D3(BJ)": 0.0, "rev-vdW-DF2": 0.0, "RPBE": 0.0, "ωB97M-V": 0.0}, "agreement": "The slab's 4 methods with dispersion span 0.00 eV."}], "states": {"about": "All of these are r²SCAN+rVV10's, unless a key names another method. An atom's number is its place in the cell, and a bonded neighbour is any atom within about 1.3 times the sum of the covalent radii, which at a saddle can be a mere contact. Bader's charges are left out where their basins were doubtful, and on a slab with covalent bonds between like atoms, where their signs can mislead. Löwdin's are on another scale, and are too positive by the electrons that their orbitals miss, as their mean shows. A slab's gap and edges are those of the whole thin slab at its k-points, surface states and underside included, so they aren't the material's own. Those points omit Γ, so they can overstate even the slab's gap, and serve only to compare states. The dipole is the whole cell's, and is positive where its positive end is on top.", "each": [{"state": "Al in the second atomic layer", "formula": "AlGa₅₅P₆₄H₁₆", "forms_relaxed_by_dft": 1, "bonded_neighbours_Å": {"Al12": "P19 2.34, P1 2.37, P18 2.42, P4 2.42"}, "loewdin_charges_e": {"Al12": 0.38, "mean of all atoms": 0.03}, "gap_eV": {"r²SCAN+rVV10": 2.07, "HSE06-D3(BJ)": 2.56}, "band_edges_from_the_vacuum_eV": {"r²SCAN+rVV10": {"highest_filled": -5.14, "lowest_empty": -3.08}, "HSE06-D3(BJ)": {"highest_filled": -5.42, "lowest_empty": -2.87}}, "dipole_e_Å": -0.24, "positions_Å": "P1 3.59 1.91 26.02; P4 6.20 4.76 25.72; Al12 5.25 2.83 24.61; P18 6.84 1.40 23.48; P19 4.13 4.12 23.02"}, {"state": "Al in the fourth atomic layer", "formula": "AlGa₅₅P₆₄H₁₆", "forms_relaxed_by_dft": 2, "bonded_neighbours_Å": {"Al28": "P36 2.38, P34 2.39, P20 2.40, P18 2.40"}, "loewdin_charges_e": {"Al28": 0.41, "mean of all atoms": 0.03}, "gap_eV": {"r²SCAN+rVV10": 2.05, "HSE06-D3(BJ)": 2.55}, "band_edges_from_the_vacuum_eV": {"r²SCAN+rVV10": {"highest_filled": -5.14, "lowest_empty": -3.09}, "HSE06-D3(BJ)": {"highest_filled": -5.42, "lowest_empty": -2.88}}, "dipole_e_Å": -0.24, "positions_Å": "P18 6.84 1.40 23.48; P20 9.56 4.12 23.48; Al28 8.19 2.77 22.04; P34 9.50 1.46 20.53; P36 6.89 4.06 20.51"}, {"state": "Al in the sixth atomic layer", "formula": "AlGa₅₅P₆₄H₁₆", "forms_relaxed_by_dft": 1, "bonded_neighbours_Å": {"Al44": "P50 2.35, P36 2.36, P33 2.36, P51 2.37"}, "loewdin_charges_e": {"Al44": 0.41, "mean of all atoms": 0.03}, "gap_eV": {"r²SCAN+rVV10": 2.05, "HSE06-D3(BJ)": 2.55}, "band_edges_from_the_vacuum_eV": {"r²SCAN+rVV10": {"highest_filled": -5.15, "lowest_empty": -3.09}, "HSE06-D3(BJ)": {"highest_filled": -5.43, "lowest_empty": -2.88}}, "dipole_e_Å": -0.24, "positions_Å": "P33 4.18 1.34 20.53; P36 6.90 4.06 20.52; Al44 5.51 2.72 19.16; P50 6.84 1.40 17.75; P51 4.12 4.12 17.85"}, {"state": "Al in the eighth atomic layer", "formula": "AlGa₅₅P₆₄H₁₆", "forms_relaxed_by_dft": 2, "bonded_neighbours_Å": {"Al62": "P68 2.37, P69 2.37, P51 2.37, P54 2.37"}, "loewdin_charges_e": {"Al62": 0.41, "mean of all atoms": 0.03}, "gap_eV": {"r²SCAN+rVV10": 2.06, "HSE06-D3(BJ)": 2.55}, "band_edges_from_the_vacuum_eV": {"r²SCAN+rVV10": {"highest_filled": -5.15, "lowest_empty": -3.09}, "HSE06-D3(BJ)": {"highest_filled": -5.43, "lowest_empty": -2.87}}, "dipole_e_Å": -0.24, "positions_Å": "P51 4.12 4.12 17.86; P54 6.84 6.84 17.86; Al62 5.48 5.48 16.48; P68 6.83 4.13 15.08; P69 4.13 6.83 15.08"}, {"state": "Al in the tenth atomic layer", "formula": "AlGa₅₅P₆₄H₁₆", "forms_relaxed_by_dft": 1, "bonded_neighbours_Å": {"Al76": "P83 2.35, P68 2.36, P65 2.36, P82 2.36"}, "loewdin_charges_e": {"Al76": 0.41, "mean of all atoms": 0.03}, "gap_eV": {"r²SCAN+rVV10": 2.06, "HSE06-D3(BJ)": 2.56}, "band_edges_from_the_vacuum_eV": {"r²SCAN+rVV10": {"highest_filled": -5.15, "lowest_empty": -3.09}, "HSE06-D3(BJ)": {"highest_filled": -5.43, "lowest_empty": -2.87}}, "dipole_e_Å": -0.24, "positions_Å": "P65 4.10 1.41 15.09; P68 6.83 4.13 15.09; Al76 5.48 2.76 13.73; P82 6.83 1.39 12.36; P83 4.13 4.13 12.37"}]}, "run_times": ["r²SCAN+rVV10 relaxation in our DFT code, with the learned potential PET-MAD choosing the steps, 7 runs (136 atoms): 118 to 300 s each on 16 vCPUs (AMD EPYC, Intel Xeon).", "r²SCAN+rVV10 single point in our DFT code, with a search for lower electronic states, 7 runs (136 atoms): 199 to 294 s each on 16 vCPUs (AMD EPYC, Intel Xeon).", "rev-vdW-DF2 single point in our DFT code, with a search for lower electronic states, 5 runs (136 atoms): 105 to 354 s each on 16 vCPUs (AMD EPYC, Intel Xeon, Intel Xeon 6975P-C).", "RPBE single point in our DFT code, with a search for lower electronic states, 5 runs (136 atoms): 98 to 352 s each on 16 vCPUs (AMD EPYC, Intel Xeon).", "HSE06-D3(BJ) single point in our DFT code, with a search for lower electronic states, 5 runs (136 atoms): 1,140 to 3,102 s each on 16 vCPUs (AMD EPYC, Intel Xeon).", "a run of our DFT code that needed more memory, 5 runs (136 atoms): 1,217 to 3,404 s each on 16 vCPUs (AMD EPYC, Intel Xeon).", "ωB97M-V single point in our DFT code, with a search for lower electronic states, 5 runs (136 atoms): 2,595 to 3,930 s each on 32 vCPUs (Intel Xeon)."]}